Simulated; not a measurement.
{"formula": "CsNbSBr4", "space_group": "C2", "property": "relaxed structure and formation energy", "method": {"name": "r²SCAN+rVV10", "program": "dft", "known_error": "On compounds with a large volume per atom in our tests, it missed measured formation enthalpies by 0.06 eV per atom and volumes by 1.7% on average. Its competing phases and elements may have used any of our builds. Put on one zero, their energies agreed within 0.13 meV per atom in nine of ten, but about one magnetic run in fifty ended in another state."}, "notes": ["The hull is built from a list of measured and predicted phases of these elements, in the same method. Most of those were relaxed by a learned potential and then loosely by DFT, which in a few left the potential's cell as it was.", "In our tests the cohesive energies of 22 transition metals missed by 0.4 eV per atom on average, and a compound carries its elements' errors in proportion.", "A label such as Br1 counts that element's sites, in the structure's order.", "The formation energy is relative to bcc Cs, bcc Nb, orthorhombic S₈ and solid Br₂.", "Our list of phases has no other structure of this formula, so none was compared.", "The gap of a halide in r²SCAN+rVV10 is typically 25 to 35% too narrow, by our tests."], "values": {"formation_energy_eV_per_atom": -1.357, "energy_above_hull_meV_per_atom": 27, "cohesive_energy_eV_per_atom": 3.72, "band_gap_eV": 1.97, "gap_is_direct": false, "least_direct_gap_eV": 2.05, "density_g_per_cm3": 4.25, "volume_Å3_per_atom": 32.24, "magnetic_order": "none", "dimensions_of_bonding": 3, "is_polar": true, "nearest_neighbours_Å": {"Nb–S": 2.15, "Nb–Br": 2.52, "Cs–Br": 3.71}, "neighbours": {"Cs": "10 Br at 3.71 to 3.84 Å and 2 S at 3.73 Å [CsBr₁₀S₂ cuboctahedron]", "Nb": "1 S at 2.15 Å and 4 Br (2 at 2.52 and 2 at 2.55 Å) [NbSBr₄ square pyramid]", "S": "1 Nb at 2.15 Å and 2 Cs at 3.73 Å", "Br1": "1 Nb at 2.52 Å and 2 Cs at 3.71 and 3.77 Å", "Br2": "1 Nb at 2.55 Å and 3 Cs (1 at 3.77, 1 at 3.80 and 1 at 3.84 Å)"}, "lowest_mixture_of_other_formulas": [{"formula": "Cs2NbBr6", "space_group": "Fm-3m", "share_of_atoms": 0.643, "formation_energy_eV_per_atom": -1.593, "structure_is_from": "Alexandria"}, {"formula": "NbS2Br2", "space_group": "C2/m", "share_of_atoms": 0.357, "formation_energy_eV_per_atom": -1.01, "structure_is_from": "the Materials Project"}], "energy_above_that_mixture_meV_per_atom": 27}, "structure": {"cell": {"a": 11.919, "b": 5.409, "c": 7.453, "beta": 110.03}, "sites": [["Cs", "2a", 0, 0, 0], ["Nb", "2b", 0, 0.4113, 0.5], ["S", "2b", 0, 0.0142, 0.5], ["Br", "4c", 0.152, 0.5076, 0.3429], ["Br", "4c", 0.1605, 0.5091, 0.8207]], "relaxed_in": "r²SCAN+rVV10", "before_relaxation": {"source": "a calculated one, made by putting other elements into a structure from the Materials Project or the Crystallography Open Database and relaxing it with the learned potential PET-OMat", "space_group": "C2", "cell": {"a": 14.344, "b": 5.41, "c": 7.736, "beta": 106.92}, "sites": [["Cs", "2a", 0, 0, 0], ["Nb", "2b", 0, 0.4109, 0.5], ["S", "2b", 0, 0.0102, 0.5], ["Br", "4c", 0.1284, 0.5074, 0.3389], ["Br", "4c", 0.131, 0.5045, 0.7994]]}}, "notes_on_the_results": {"notes": ["DFT reaches this structure both by itself and after a learned potential has taken the relaxation's first steps. No distortion of lower symmetry was looked for, except any that an order of spins or orbitals brings, so the crystal may be unstable against one.", "The crystal's strongest bonds, judged by their lengths, formed layers before its relaxation, and now form a three-dimensional network. A bond that joins them, Cs–Br, has shortened from 5.06 to 3.80 Å.", "No moments survive from a start with parallel spins.", "The band gap is indirect, from a point near k = (0.76, 0.42, 0.12) to the zone-boundary point k = (1, 0, 0). The least direct gap lies at the zone-boundary point k = (1, 0, 0). Here k is in the reciprocal axes of the conventional cell."]}, "run_times": {"relaxation_and_ground_state": ["r²SCAN+rVV10 single point (7 atoms, 36 k-points, spin-polarised): 10 s on 16 vCPUs (Intel Xeon).", "r²SCAN+rVV10 single point (7 atoms, 36 k-points, spin-polarised): 10 s on 4 vCPUs (Intel Xeon 6975P-C).", "r²SCAN+rVV10 single point (7 atoms, 200 k-points): 3 s on one H100 GPU.", "r²SCAN+rVV10 relaxation, 2 runs (7 atoms): 12 s (30 k-points, 8 steps) and 18 s (36 k-points, 7 steps) on 4 vCPUs.", "r²SCAN+rVV10 relaxation (7 atoms, 30 k-points, 2 steps): 6 s on 16 vCPUs (Intel Xeon).", "r²SCAN+rVV10 single point with band energies, 4 runs (7 atoms, 36 k-points): from 9 s (bands at 15 k-points) to 38 s (bands at 88 k-points) on 4 vCPUs (Intel Xeon), summing to 75 s.", "Together these used 12 vCPU-minutes and 3 s of an H100."]}}